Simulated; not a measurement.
{"formula": "Ca5Ge2As6", "space_group": "Pbam", "property": "Bader charges", "method": {"name": "r²SCAN, with Bader's analysis of the density", "program": "our DFT code", "known_error": "In our tests on over 100 crystals, our DFT code's and VASP's mean charges of an element differed by 0.01 e in the median, and by about 0.3 e at most, in perchlorates, where our DFT code's match a calculation with all the electrons."}, "notes": ["Sites are numbered by element in the order of the structure's list, and are given only where an element's atoms differ by 0.05 e or more.", "A Bader charge is not an oxidation state: in a salt it's usually smaller, and in an alloy it also counts how the atoms share the space.", "Our own script averages the atoms' charges, and gives any maximum of the density on a bond between two like atoms of a non-metal or metalloid to those atoms.", "Electrons between the atoms, as in an electride, count as an atom's unless the density has a maximum there."], "caution": "The crystal's structure or ground state is in some doubt; see the notes after the results.", "structure": {"cell": {"a": 11.289, "b": 13.909, "c": 4.041}, "sites": [["Ca", "2a", 0, 0, 0], ["Ca", "4g", 0.0707, 0.2492, 0], ["Ca", "4g", 0.1634, 0.5106, 0], ["Ge", "4h", 0.1785, 0.7198, 0.5], ["As", "4g", 0.1825, 0.8307, 0], ["As", "4h", 0.0108, 0.6101, 0.5], ["As", "4h", 0.1556, 0.1008, 0.5]], "relaxed_in": "r²SCAN", "starting_structure": "a calculated one from the Alexandria database"}, "values": {"mean_charges_e": {"Ca": 1.43, "Ge": 0.33, "As": -1.3}, "charges_of_unlike_sites_e": {"As1": -1.05, "As2": -1.33, "As3": -1.52}, "mean_basin_volumes_Å3": {"Ca": 14.3, "Ge": 19.5, "As": 34.4}}, "ground_state": {"method": "r²SCAN", "program": "our DFT code", "energy_above_hull_meV_per_atom": 39, "magnetic_order": "none"}, "notes_on_the_results": {"notes": ["The remaining notes are on the crystal's structure and ground state.", "Another structure of this formula, one built by analogy with a form of Ca₅Sn₂As₆, in space group Pbam too but with its atoms arranged differently, lies 13 meV per atom below the crystal.", "The ground state's bands, in r²SCAN, touch or overlap only slightly, and that functional can close a real gap."]}, "run_times": {"this_property": ["Our DFT code, r²SCAN single point with Bader charges (26 atoms, 144 k-points): 42 s on 16 vCPUs (Intel Xeon)."]}}